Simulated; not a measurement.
{"formula": "BaLa(BO3)2", "space_group": "R-3", "property": "relaxed structure and formation energy", "method": {"name": "r²SCAN", "program": "dft", "known_error": "On oxides and halides in our tests, it missed measured formation enthalpies by 0.07 eV per atom and volumes by 1% on average. Its competing phases and elements may have used any of our builds. Put on one zero, their energies agreed within 0.13 meV per atom in nine of ten, but about one magnetic run in fifty ended in another state."}, "notes": ["A learned potential took the relaxation's first steps, and DFT finished it. No distortion of lower symmetry was looked for, except any that an order of spins or orbitals brings, so the crystal may be unstable against one.", "The hull is built from a list of measured and predicted phases of these elements, in the same method. Most of those were relaxed by a learned potential and then loosely by DFT, which in a few left the potential's cell as it was.", "Our list of phases has no other structure of this formula, so none was compared.", "r²SCAN can give a metal moments that are too large, or that the real one lacks, and can choose the wrong order."], "caution": "Some of these results are doubtful; see the notes after them.", "values": {"formation_energy_eV_per_atom": -2.887, "energy_above_hull_meV_per_atom": 126, "cohesive_energy_eV_per_atom": 6.43, "band_gap_eV": 0.0, "states_at_fermi_level_per_eV_per_atom": 0.64, "unenhanced_sommerfeld_coefficient_mJ_per_K2_per_mol_of_atoms": 1.5, "density_g_per_cm3": 4.18, "volume_Å3_per_atom": 15.65, "magnetic_order": "ferromagnetic", "kind_of_order_is_decided_in_this_method": false, "net_moment_μB_per_formula_unit": 1.0, "dimensions_of_bonding": 3, "is_polar": false, "nearest_neighbours_Å": {"B–O": 1.37, "La–O": 2.42, "Ba–O": 2.72}, "neighbours": {"Ba": "6 O at 2.72 Å [BaO₆ octahedron, angles 86 to 94°; 6 more O at 3.64 Å]", "La": "6 O at 2.42 Å [LaO₆ octahedron, angles 86 to 94°]", "B": "3 O at 1.37 Å", "O": "1 B at 1.37 Å, 1 La at 2.42 Å and 1 Ba at 2.72 Å"}, "lowest_mixture_of_other_formulas": [{"formula": "LaBO3", "space_group": "Pnma", "share_of_atoms": 0.5, "formation_energy_eV_per_atom": -3.343, "structure_is_from": "the Materials Project"}, {"formula": "Ba3(BO3)2", "space_group": "C2/c", "share_of_atoms": 0.275, "formation_energy_eV_per_atom": -3.026, "structure_is_from": "our own calculations"}, {"formula": "BaB2O4", "space_group": "P2_1/c", "share_of_atoms": 0.175, "formation_energy_eV_per_atom": -2.903, "structure_is_from": "our own calculations"}, {"formula": "O2", "space_group": "C2/m", "share_of_atoms": 0.05, "formation_energy_eV_per_atom": -0.028, "structure_is_from": "the Materials Project"}], "energy_above_that_mixture_meV_per_atom": 126}, "structure": {"cell": {"a": 5.339, "c": 19.024}, "sites": [["Ba", "3a", 0, 0, 0], ["La", "3b", 0, 0, 0.5], ["B", "6c", 0, 0, 0.2446], ["O", "18f", 0.0327, 0.2712, 0.2449]], "relaxed_in": "r²SCAN", "before_relaxation": {"source": "a calculated one from the Alexandria database", "space_group": "R-3", "cell": {"a": 5.383, "c": 19.193}, "sites": [["Ba", "3a", 0, 0, 0], ["La", "3b", 0, 0, 0.5], ["B", "6c", 0, 0, 0.244], ["O", "18f", 0.0366, 0.2726, 0.2444]]}}, "notes_on_the_results": {"notes": ["The states at the Fermi level are averaged over about 0.1 eV. Its bands overlap so little that this average may be what gives it most of them, so they and the Sommerfeld coefficient are only rough.", "Through its 6 O, Ba shares corners with 6 La and 6 B. Through its 6 O, La shares corners with 6 Ba and 6 B. Through its 3 O, B shares corners with 3 Ba and 3 La.", "The formation energy is relative to bcc Ba, double hcp La, α-rhombohedral B and O₂ molecules.", "The BaB₂O₄ in the mixture lies 8 meV per atom below a measured form, which is in space group R3c (COD 2015570).", "The magnetic order is undecided, since a rougher run with opposed spins, which are slight within the atomic spheres, ended near or below parallel spins and wasn't followed up.", "Any gap is under 0.05 eV, as the valence and conduction bands touch or nearly do. The crystal's carriers and moments are those of holes in its anions' p bands. A functional without exact exchange spreads such holes too far, and so can a hybrid on the same symmetric structure. A real crystal would probably trap them, on single anions or in bonds between two, and not be a magnetic metal."]}, "run_times": {"relaxation_and_ground_state": ["The learned potential PET-MAD, first guess at the structure, which DFT may not use (10 atoms): 12 s on 4 vCPUs (AMD EPYC).", "r²SCAN single point, 5 runs (10 atoms): from 9 s (81 k-points, spin-polarised) to 16 s (196 k-points, spin-polarised, light settings) on 4 vCPUs (AMD EPYC), summing to 56 s.", "r²SCAN single point, 6 runs: from 6 s (20 atoms, 98 k-points, spin-polarised, light settings) to 20 s (10 atoms, 196 k-points, spin-polarised, light settings) on 16 vCPUs (AMD EPYC), summing to 61 s.", "r²SCAN relaxation (10 atoms, 245 k-points, spin-polarised, 5 steps): 12 s on 16 vCPUs (AMD EPYC).", "r²SCAN single point with band energies, 2 runs (10 atoms, 675 k-points, spin-polarised): 11 s (bands at 3 k-points) and 17 s (bands at 268 k-points) on 16 vCPUs (AMD EPYC).", "Together these used 31 vCPU-minutes."]}}